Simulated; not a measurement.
{"formula": "Ag2FeSnSe4", "space_group": "Pmn2_1", "property": "a calculation that gave no result", "of": {"calculation": "the dielectric response"}, "method": {"name": "the dielectric response, for the crystal as relaxed in r²SCAN+rVV10", "program": "dft"}, "notes": ["The remaining notes are on the crystal's structure and ground state.", "r²SCAN+rVV10 can choose the wrong magnetic order, or give one to a crystal that really has none."], "caution": "The crystal's structure or ground state is in some doubt; see the notes after the results.", "structure": {"cell": {"a": 8.157, "b": 7.322, "c": 6.925}, "sites": [["Ag", "4b", 0.2475, 0.1789, 0], ["Fe", "2a", 0, 0.3353, 0.4763], ["Sn", "2a", 0, 0.6601, 0.9833], ["Se", "2a", 0, 0.3426, 0.8276], ["Se", "2a", 0, 0.6421, 0.3548], ["Se", "4b", 0.2411, 0.1638, 0.3758]], "relaxed_in": "r²SCAN+rVV10", "starting_structure": "a calculated one from the Materials Cloud three-dimensional crystals database, as copied in the data set Massive Atomic Diversity"}, "ground_state": {"method": "r²SCAN+rVV10", "program": "dft", "energy_above_hull_meV_per_atom": 46, "magnetic_order": "antiferromagnetic"}, "notes_on_the_results": {"notes": ["It was stopped before it finished.", "Perturbation theory here doesn't take r²SCAN+rVV10 with spin. So this calculation moves atoms for the vibrations and the Born charges, and takes the electronic permittivity from HSE06, or failing that from PBEsol. It also repeats the whole in PBEsol, for comparison. But where the gap on the k-mesh is under 0.3 eV, it first relaxes the crystal again, with a U or in PBEsol, and in PBEsol perturbation theory gives everything.", "The remaining notes are on the crystal's structure and ground state.", "Calculated moments can open a gap as narrow as this crystal's in one that is really a metal, as r²SCAN's do in TaSe₂, though a real gap may also be wider."]}, "run_times": {"this_calculation": ["r²SCAN+U+rVV10 single point, 4 runs (32 atoms, spin-polarised): from 33 s (18 k-points) to 68 s (64 k-points) on 16 vCPUs (AMD EPYC), summing to 3.5 min.", "r²SCAN+U+rVV10 search for the lowest filling of the orbitals (32 atoms, 4 k-points, spin-polarised, light settings): 3.1 min on 16 vCPUs (AMD EPYC).", "r²SCAN+U+rVV10 relaxation (32 atoms, 24 k-points, spin-polarised, 6 steps): 73 s on 16 vCPUs (AMD EPYC).", "r²SCAN+U+rVV10 single point with band energies, 2 runs (32 atoms, 48 k-points, spin-polarised): 50 s (bands at 4 k-points) and 2.8 min (bands at 54 k-points) on 16 vCPUs (AMD EPYC).", "r²SCAN+U+rVV10 finite-difference Γ-point phonons with their ground state, unfinished (32 atoms, 48 k-points, spin-polarised): 5.3 h on 16 vCPUs (AMD EPYC).", "Together these used 88 vCPU-hours."]}}